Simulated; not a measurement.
{"formula": "MnPSe3", "space_group": "R-3", "property": "the paramagnet's gap, local moment and mass enhancement, from its frontier d bands alone", "method": {"name": "DMFT on the frontier bands, starting from the crystal as relaxed in r²SCAN+rVV10", "program": "w2dynamics 1.1.5; Quantum ESPRESSO 7.5; our DFT code; TRIQS 4.0.2", "settings": {"bands": "r2scan", "kelvin": 600}, "run_in": "r²SCAN+DMFT on the frontier bands at 600 K", "in_general": "Dynamical mean-field theory, by quantum Monte Carlo without magnetic order, on only the r²SCAN d bands at the Fermi level, which must stand apart. U and J come from the constrained RPA, raised by 15% (PBEsol's by 30%) where only some d orbitals count. Only density–density terms are kept. Correlations between atoms, spin–orbit coupling and other bands, which may narrow a gap, are left out. Quantum ESPRESSO gives the bands, our DFT code U and J, w2dynamics the impurity's solution, and TRIQS the lattice sums. Our own scripts choose the bands, run the loop, fit the self-energy, and derive gaps, masses and γ."}, "structure": {"cell": {"a": 6.354, "c": 20.072}, "sites": [["Mn", "6c", 0, 0, 0.1675], ["P", "6c", 0, 0, 0.4446], ["Se", "18f", -0.0009, 0.3351, 0.2512]], "relaxed_in": "r²SCAN+rVV10", "starting_structure": "a calculated one from the Materials Project"}, "values": {"paramagnet's_state_by_DMFT_on_the_frontier_bands_(insulator_semimetal_bad_metal_damped_metal_or_Fermi_liquid)": null, "paramagnet's_gap_by_DMFT_on_the_frontier_bands_in_eV": null, "gap_clear_of_the_other_bands_in_DMFT_on_the_frontier_bands": null, "mass_enhancement_by_DMFT_on_the_frontier_bands": null, "electronic_heat_capacity_coefficient_γ_by_DMFT_on_the_frontier_bands_per_formula_unit_in_mJ/(mol_K²)": null, "paramagnet's_lasting_local_moment_along_one_axis_by_DMFT_on_the_frontier_bands_in_μB": null, "instantaneous_local_moment_along_one_axis_by_DMFT_on_the_frontier_bands_in_μB": null}, "notes_on_the_results": {"notes": ["DMFT of the paramagnet at 600 K, by w2dynamics and TRIQS on Mn's d bands alone, which in Quantum ESPRESSO's r²SCAN (with PBEsol's pseudopotentials) without spin are 2.48 eV wide and hold 5 electrons in five orbitals on each Mn. The constrained RPA, by our DFT code, gives U = 2.6 and J = 0.40 eV. They aren't raised where all five orbitals count, so a like crystal in which fewer count is treated as more strongly correlated. Our DFT code gives the width as 2.67 eV, but the results rest on Quantum ESPRESSO's. In 6% of the zone, away from the Fermi level, another band mixes strongly with them, which is ignored. Without spin, r²SCAN split the d orbitals of the high-spin salts Li₆MnCl₈, MnPS₃ and CoCl₂ about twice as far as PBEsol did. With five electrons that lowers the cost of moving one, and can give a false low spin.", "The loop did not settle: its occupations or self-energy were still changing after 48 iterations; the Monte Carlo's chains were in different spin states of Mn. That happens close to a Mott transition or a change of spin state, and in a lightly doped Mott insulator. The state and numbers below are only those of its last iterations, and don't count as results.", "The paramagnet has a gap of about 1.5 eV, where the bands have none. Different parts of the samples give 0.8 to 2.0 eV, so its size isn't settled.", "The number of electrons on each Mn fluctuates by ±0.19. Electrons in each orbital, lowest level first (x lies along a, and z at right angles to a and b): t₂g 1.03 × 2; t₂g (dz²) 1.02; eg 0.96 × 2. The bands have 1.64, 1.68 and 0.02.", "Its moment is 4.88 μB at any instant, as a root mean square along one axis, and 4.88 μB of that lasts rather than being screened. The states peak at roughly −2.5, −1.0, +1.7 and +3.2 eV from the middle of the gap. The gap is found from a self-energy that is continued from imaginary frequencies, so gaps that differ by under about 0.4 eV may differ only by noise."]}, "run_times": {"this_calculation": ["Quantum ESPRESSO, r²SCAN ground state and orbital-projected bands (10 atoms): 9.5 min on 16 vCPUs (Intel Xeon)."]}}